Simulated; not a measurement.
{"molecule": "V(NMe2)4", "what": "How tetrakis(dimethylamido)vanadium ionises, takes up an electron and breaks into ions, in the gas", "formula": "C8H24N4V", "ligands": {"NMe2": "dimethylamido"}, "about": "Each species is calculated as one molecule in vacuum, in its lowest form found. Molecules are chosen to fill series, and some have never been made.", "series": ["The ions of M(NMe2)4, in the gas", "The ions of VX4, in the gas", "The ions of VCl₄₋ₙ(NMe2)ₙ, in the gas", "The ions of V(NMe2)ₙ, in the gas", "Ions by the loss of NMe2 from M(NMe2)4, in the gas", "Ions by the loss of X from VX4, in the gas", "Ions by the loss of NMe2 from V(NMe2)ₙ, in the gas"], "method": {"program": "PySCF 2.15.1, with density fitting. Our own code converges most of its orbitals, by direct minimisation, moves the atoms, and does some of its sums in a faster order.", "structures": "Relaxed in ωB97X-D3(BJ) and def2-TZVP (def2-SVP on C and H past 12 atoms), with core potentials beyond Kr, and with diffuse s and p functions for an anion. Differences of its forces gave the harmonic vibrations. Hirshfeld's charges and spins rest on spherical, spin-restricted Hartree–Fock atoms in their ground configurations, with fractional fillings.", "search": "A neutral's shapes, conformers and spins were searched with the learned potential OrbMol-v2, and then with DFT. Each ion was relaxed in its likely spins, first in def2-SVP, from the neutral's structure, from forms that the potential proposed and, with up to 8 atoms, from stretched and bent ones. NMe2⁺ also started with a hydrogen moved on to the radical's N, O or S. An ion is given in the lowest form that any start reached, even if its bonds changed. Other isomers weren't searched for, and may lie lower.", "energies": "Differences of single points on those structures, with all electrons and scalar relativity (X2C), in x2c-TZVPPall with diffuse s, p and d functions (on H, x2c-TZVPall with a diffuse s). Each electronic state is the lowest found in ωB97X-D3(BJ), and the other methods start from it. Open shells are unrestricted, and so is a singlet where that was found to lower it. The main method is ωB97M-V, whose VV10 term is added after convergence, and B2GP-PLYP is a double hybrid. Each species has the spin that is lowest in ωB97M-V, unless all three other functionals put another lower. PBE0, and r²SCAN more so, tend to spread a hole or an extra electron too widely, which makes such ions too stable. An anion counts only if it holds its electron, in ωB97M-V and at its own structure, since the energy of one that doesn't depends on the basis.", "shared_terms": "Every method's value includes the same spin–orbit shift, from two-component X2C with Boettger's screening, in a split-valence basis, with 30% exact and 70% non-collinear Slater exchange, whose spin part is scaled where a transition metal's spin would otherwise change. In tests that scaling itself lowered a state by up to 0.14 eV (2% of an ionisation energy), and which states had it isn't recorded. The shift can also miss much of a degenerate level's lowering, which matters most in small radicals of heavy metals. Adiabatic values and thresholds are for 0 K, with the same unscaled zero-point energies. Vertical ones have none. An affinity is positive where the anion lies below the neutral.", "neutrals_whose_search_was_refined_in_PBE0-D3(BJ)_in_dft": ["V(NMe2)4", "V(NMe2)3", "NMe2"]}, "checks_against_measurements": ["On 24 measured vertical ionisation energies of transition metals' compounds (d⁰ and d¹⁰ halides and oxides, metallocenes and two carbonyls), ωB97M-V is off by a mean of 0.22 eV (2.3%), which passes the limit of 5% that was set beforehand, as do its trends. It had no case like this one, so this counts as unchecked.", "On 23 measured adiabatic ionisation energies of transition metals' compounds (small oxides, carbonyls, Cp compounds and three monofluorides), ωB97M-V is off by a mean of 0.22 eV (2.9%), which passes the limit of 5% that was set beforehand, as do its trends. It had no case like this one, so this counts as unchecked.", "On 36 measured adiabatic electron affinities of transition metals' compounds (mostly oxides and carbonyls, with only two halides), ωB97M-V is off by a mean of 0.20 eV (9.8%), which passes the limit of 12% that was set beforehand, as do its trends. It had no case like this one, so this counts as unchecked.", "On 14 measured vertical detachment energies (two thirds of them of metal halides' closed-shell anions), ωB97M-V is off by a mean of 0.13 eV (2.7%), but that is too few to judge. It gave no value for 1 more. Its mean signed error is -2.0%, and its largest is 0.22 eV. Its differences between related molecules are 17% off, and 5 of the 5 that are clearly not zero have the right sign. The other methods' mean errors are PBE0-D3(BJ) 11.1% on 14, r²SCAN-D4 15.0% on 14, B2GP-PLYP-D3(BJ) 5.4% on 14, CCSD(T) 1.2% on 14.", "On 16 measured thresholds of dissociative ionisation (of halomethanes, three hydrides and three carbonyls), ωB97M-V is off by a mean of 0.25 eV (2.1%), which passes the limit of 3% that was set beforehand, as do its trends. It had no case like this one, so this counts as unchecked.", "Vertical affinities and the other thresholds have no check of their own."], "check_of_the_search": "120 of these molecules, of up to 25 atoms, were drawn at random and calculated again from other starts, with twice the search. Of 63 main-group ones, 59 kept their ionisation energies and adiabatic affinity within 0.05 eV (about 0.5% of an ionisation energy), and in 1 a value changed by over 0.2 eV or only one search found the ion. Of 57 with a transition metal, 54 kept their ionisation energies and adiabatic affinity within 0.05 eV (about 0.5% of an ionisation energy), and in none a value changed by over 0.2 eV or only one search found the ion.", "check_in_a_second_code": "Psi4 1.11 repeated ωB97M-V's single points for 56 small molecules drawn at random, from its own first guess and with no search for the electronic state. Of 99 adiabatic ionisation energies and affinities, 88 agree within 0.02 eV (about 0.2% of an ionisation energy, or 1% of an affinity), and 9 differ by over 0.1 eV. In 8 of those Psi4's total energies are the higher, as they would be if it stopped in a higher state. The median difference is 0.3 meV. ", "doubts": ["Some of these results are doubtful; see the notes after them."], "ionisation": {"vertical_ionisation_energy": {"eV": {"ωB97M-V": 6.9, "PBE0-D3(BJ)": 6.67, "r²SCAN-D4": 6.25, "B2GP-PLYP-D3(BJ)": 5.83}, "agreement": "They agree on its sign, and span 1.07 eV (16% of ωB97M-V's).", "of_which_eV": {"spin–orbit": 0.0}}, "adiabatic_ionisation_energy": {"eV": {"ωB97M-V": 6.12, "PBE0-D3(BJ)": 5.92, "r²SCAN-D4": 5.51, "B2GP-PLYP-D3(BJ)": 5.06}, "agreement": "They agree on its sign, and span 1.06 eV (17% of ωB97M-V's).", "of_which_eV": {"zero-point": 0.08, "spin–orbit": 0.0}}, "the_ion's_relaxation_from_the_neutral's_structure_in_ωB97M-V_eV": -0.86, "the_orbital_that_is_emptied_in_ωB97M-V": {"percent_on": {"V 3d": 93, "C 2p": 4}, "rms_radius_Å": 1.1, "without_that_electron_it_is_a": "singlet"}}, "attachment": {"adiabatic_electron_affinity": {"eV": {"ωB97M-V": 0.72, "PBE0-D3(BJ)": 0.49, "r²SCAN-D4": 0.25, "B2GP-PLYP-D3(BJ)": 0.17}, "agreement": "They agree on its sign, and span 0.55 eV (76% of ωB97M-V's).", "of_which_eV": {"zero-point": 0.18, "spin–orbit": 0.0}}, "anion's_vertical_detachment_energy": {"eV": {"ωB97M-V": 1.29, "PBE0-D3(BJ)": 1.0, "r²SCAN-D4": 0.63, "B2GP-PLYP-D3(BJ)": 0.62}, "agreement": "They agree on its sign, and span 0.67 eV (52% of ωB97M-V's).", "of_which_eV": {"spin–orbit": 0.0}}, "the_extra_electron's_orbital_in_the_relaxed_anion_in_ωB97M-V": {"percent_on": {"V 3d": 65, "N 2p": 26, "H 1s": 5}, "rms_radius_Å": 1.7, "without_that_electron_it_is_a": "doublet"}, "notes": ["At the neutral's structure, V(NMe2)4⁻ isn't bound in these calculations, so no vertical affinity is given."]}, "breaking": {"a_threshold_is": "The least energy that an electron has to bring, for two parts at rest in their lowest forms. An ion can appear later than that, since no barrier or rate of breaking is calculated, and attachment happens only at the molecule's resonances, which aren't calculated either. A negative threshold means that the step gives out energy. To break a bond into neutrals or an ion pair, an electron usually has to excite the molecule first, which can take several eV more than the energy given. Only the breaks that are listed were calculated, and another, such as one within a ligand or the loss of H2 or HX, may need less.", "breaks": [{"parts": [{"species": "V(NMe2)3", "name": "tris(dimethylamido)vanadium", "spins": {"V(NMe2)3": "triplet", "V(NMe2)3⁺": "doublet", "V(NMe2)3⁻": "quartet"}, "in_ωB97M-V_eV": {"adiabatic ionisation energy": 6.05, "adiabatic electron affinity": 0.65}}, {"species": "NMe2", "name": "dimethylaminyl radical", "spins": {"NMe2": "doublet", "NMe2⁺": "singlet", "NMe2⁻": "singlet"}, "in_ωB97M-V_eV": {"adiabatic ionisation energy, to NMe2⁺ (rearranged)": 5.76, "adiabatic electron affinity": 0.47}, "notes": ["NMe2⁺ has 1 stretched or broken C–H bond (1.97 Å) and 1 new N–H contact at a bonding distance (1.02 Å).", "In the search's def2-SVP, the lowest form with the neutral's bonds is a triplet 3.2 eV higher, which may not be a minimum."]}], "thresholds": [{"bond dissociation energy at 0 K": "V(NMe2)4 → V(NMe2)3 + NMe2", "eV": {"ωB97M-V": 2.89, "PBE0-D3(BJ)": 2.89, "r²SCAN-D4": 3.03, "B2GP-PLYP-D3(BJ)": 3.34}, "agreement": "They agree on its sign, and span 0.45 eV (16% of ωB97M-V's).", "of_which_eV": {"zero-point": -0.16, "spin–orbit": 0.0}}, {"dissociative ionisation": "e⁻ + V(NMe2)4 → V(NMe2)3⁺ + NMe2 + 2 e⁻", "eV": {"ωB97M-V": 8.94, "PBE0-D3(BJ)": 8.77, "r²SCAN-D4": 8.63, "B2GP-PLYP-D3(BJ)": 9.13}, "agreement": "They agree on its sign, and span 0.50 eV (6% of ωB97M-V's).", "of_which_eV": {"zero-point": -0.09, "spin–orbit": 0.0}, "dissociation_energy_of_V(NMe2)4⁺_into_these_in_ωB97M-V_eV": 2.82}, {"dissociative ionisation": "e⁻ + V(NMe2)4 → V(NMe2)3 + NMe2⁺ (rearranged) + 2 e⁻", "eV": {"ωB97M-V": 8.64, "PBE0-D3(BJ)": 8.77, "r²SCAN-D4": 9.02, "B2GP-PLYP-D3(BJ)": 9.08}, "agreement": "They agree on its sign, and span 0.44 eV (5% of ωB97M-V's).", "of_which_eV": {"zero-point": -0.01, "spin–orbit": 0.0}, "dissociation_energy_of_V(NMe2)4⁺_into_these_in_ωB97M-V_eV": 2.52}, {"dissociative attachment": "e⁻ + V(NMe2)4 → V(NMe2)3⁻ + NMe2", "eV": {"ωB97M-V": 2.24, "PBE0-D3(BJ)": 2.31, "r²SCAN-D4": 2.64, "B2GP-PLYP-D3(BJ)": 2.87}, "agreement": "They agree on its sign, and span 0.63 eV (28% of ωB97M-V's).", "of_which_eV": {"zero-point": -0.3, "spin–orbit": 0.0}, "dissociation_energy_of_V(NMe2)4⁻_into_these_in_ωB97M-V_eV": 2.96}, {"dissociative attachment": "e⁻ + V(NMe2)4 → V(NMe2)3 + NMe2⁻", "eV": {"ωB97M-V": 2.42, "PBE0-D3(BJ)": 2.49, "r²SCAN-D4": 2.63, "B2GP-PLYP-D3(BJ)": 2.88}, "agreement": "They agree on its sign, and span 0.46 eV (19% of ωB97M-V's).", "of_which_eV": {"zero-point": -0.24, "spin–orbit": 0.0}, "dissociation_energy_of_V(NMe2)4⁻_into_these_in_ωB97M-V_eV": 3.14}, {"ion pair": "e⁻ + V(NMe2)4 → V(NMe2)3⁻ + NMe2⁺ (rearranged) + e⁻", "eV": {"ωB97M-V": 8.0, "PBE0-D3(BJ)": 8.2, "r²SCAN-D4": 8.63, "B2GP-PLYP-D3(BJ)": 8.6}, "agreement": "They agree on its sign, and span 0.63 eV (8% of ωB97M-V's).", "of_which_eV": {"zero-point": -0.15, "spin–orbit": 0.0}}]}], "notes": ["In ωB97M-V the lowest dissociative ionisation here is e⁻ + V(NMe2)4 → V(NMe2)3 + NMe2⁺ (rearranged) + 2 e⁻, at 8.64 eV. Another is lower in r²SCAN-D4.", "Of the thresholds given, the lowest whose ion keeps its own bonds is e⁻ + V(NMe2)4 → V(NMe2)3⁺ + NMe2 + 2 e⁻, at 8.94 eV.", "In ωB97M-V the lowest dissociative attachment here is e⁻ + V(NMe2)4 → V(NMe2)3⁻ + NMe2, at 2.24 eV. It's the lowest in the other methods too."]}, "structures": [{"species": "V(NMe2)4", "spin": "doublet", "⟨S²⟩_in_ωB97M-V": 0.76, "in_ωB97X-D3(BJ)": {"parts": [{"part": "V", "count": 1, "Hirshfeld_charge_e": 0.43, "Hirshfeld_spin": 1.0}, {"part": "NMe2", "count": 4, "distances_Å": {"V–N": 1.853}, "Hirshfeld_charge_e": -0.11, "Hirshfeld_spin": 0.0}], "angles_degrees": {"N–V–N": [109, 110]}, "zero_point_energy_eV": 8.969, "atoms_Å": "V 0.000 0.000 0.000; C 1.651 2.299 0.594; N 0.355 1.664 0.732; C -0.413 2.191 1.843; H 2.255 2.212 1.518; H 1.547 3.379 0.368; H 2.218 1.834 -0.227; H -1.365 1.646 1.941; H -0.648 3.263 1.696; H 0.132 2.100 2.803; C 0.063 -1.769 2.286; N 0.716 -1.335 1.067; C 2.127 -1.663 1.037; H -0.991 -1.454 2.288; H 0.547 -1.344 3.188; H 0.090 -2.872 2.385; H 2.285 -2.759 1.058; H 2.591 -1.271 0.119; H 2.670 -1.234 1.903; C 0.713 1.018 -2.611; N 0.763 -0.096 -1.686; C 0.997 -1.365 -2.345; H -0.061 0.873 -3.391; H 0.482 1.950 -2.074; H 1.683 1.153 -3.130; H 0.231 -1.577 -3.118; H 0.975 -2.186 -1.613; H 1.985 -1.381 -2.847; C -2.715 0.837 -0.537; N -1.835 -0.233 -0.114; C -2.429 -1.546 -0.271; H -2.205 1.809 -0.449; H -3.630 0.874 0.087; H -3.038 0.716 -1.590; H -1.708 -2.328 0.013; H -2.744 -1.735 -1.316; H -3.326 -1.659 0.370"}}, {"species": "V(NMe2)4⁺", "spin": "singlet", "spins_relaxed": ["singlet", "triplet"], "starts_relaxed": {"by the learned potential": 68, "by DFT": 5}, "in_ωB97X-D3(BJ)": {"parts": [{"part": "V", "count": 1, "Hirshfeld_charge_e": 0.5}, {"part": "NMe2", "count": 4, "distances_Å": {"V–N": 1.793}, "Hirshfeld_charge_e": 0.13}], "angles_degrees": {"N–V–N": [108, 109, 111]}, "zero_point_energy_eV": 9.047, "atoms_Å": "V 0.000 0.000 0.000; C 2.273 0.688 1.449; N 0.901 1.071 1.120; C 0.501 2.356 1.676; H 2.390 0.604 2.543; H 2.988 1.444 1.082; H 2.527 -0.285 1.003; H -0.540 2.581 1.416; H 0.597 2.340 2.774; H 1.145 3.163 1.286; C -2.563 1.081 0.161; N -1.381 0.920 -0.684; C -1.550 1.441 -2.033; H -2.804 2.152 0.274; H -2.390 0.662 1.163; H -3.435 0.576 -0.289; H -2.373 0.916 -2.549; H -1.796 2.515 -1.997; H -0.632 1.309 -2.617; C 1.275 -1.921 -1.829; N 1.053 -0.571 -1.335; C 1.917 0.435 -1.948; H 2.311 -2.242 -1.624; H 0.589 -2.627 -1.347; H 1.114 -1.958 -2.920; H 1.722 1.432 -1.526; H 2.980 0.187 -1.785; H 1.734 0.482 -3.035; C -0.226 -1.849 2.279; N -0.569 -1.419 0.933; C -1.627 -2.210 0.308; H 0.586 -1.233 2.685; H 0.099 -2.903 2.271; H -1.101 -1.765 2.947; H -1.854 -1.836 -0.702; H -2.550 -2.174 0.912; H -1.312 -3.263 0.218"}}, {"species": "V(NMe2)4⁻", "spin": "triplet", "⟨S²⟩_in_ωB97M-V": 2.01, "spins_relaxed": ["singlet", "triplet"], "electronic_energies_of_other_low_spins_over_this_one_eV": {"singlet": {"ωB97M-V": 0.37, "PBE0-D3(BJ)": 0.42, "r²SCAN-D4": 0.52, "B2GP-PLYP-D3(BJ)": 0.45, "note": "This is a mixture of spins (⟨S²⟩ is 0.82 in ωB97M-V), so the pure singlet's gap may differ much. It's probably about twice as large."}}, "starts_relaxed": {"by the learned potential": 68, "by DFT": 4}, "in_ωB97X-D3(BJ)": {"parts": [{"part": "V", "count": 1, "Hirshfeld_charge_e": 0.4, "Hirshfeld_spin": 1.78}, {"part": "NMe2", "count": 4, "distances_Å": {"V–N": 1.966}, "Hirshfeld_charge_e": -0.35, "Hirshfeld_spin": 0.05}], "angles_degrees": {"N–V–N": [105, 119]}, "zero_point_energy_eV": 8.793, "atoms_Å": "V 0.000 0.000 0.000; C 1.894 2.219 0.487; N 1.073 1.214 1.113; C 0.551 1.682 2.372; H 2.799 2.463 1.092; H 1.358 3.186 0.329; H 2.238 1.873 -0.502; H -0.124 0.928 2.811; H 1.357 1.887 3.115; H -0.032 2.631 2.279; C -2.767 1.031 -0.188; N -1.584 0.692 -0.937; C -1.418 1.565 -2.071; H -2.775 2.094 0.159; H -2.848 0.396 0.709; H -3.699 0.895 -0.785; H -2.253 1.468 -2.805; H -1.380 2.646 -1.789; H -0.480 1.334 -2.601; C 0.708 -1.333 -2.544; N 1.219 -0.571 -1.433; C 2.568 -0.963 -1.112; H 0.739 -2.436 -2.370; H -0.343 -1.065 -2.742; H 1.284 -1.152 -3.482; H 2.926 -0.417 -0.224; H 2.664 -2.054 -0.888; H 3.279 -0.756 -1.946; C 0.166 -1.922 2.243; N -0.707 -1.337 1.257; C -1.692 -2.287 0.807; H 0.951 -1.205 2.534; H 0.682 -2.844 1.878; H -0.380 -2.219 3.169; H -2.315 -1.848 0.012; H -2.373 -2.611 1.629; H -1.241 -3.222 0.394"}}], "notes_on_the_results": {"doubts": ["In the reference determinant of B2GP-PLYP-D3(BJ), V(NMe2)3⁺ is a mixture of spins (⟨S²⟩ is 1.17, against 0.75 for a pure doublet), which makes B2GP-PLYP-D3(BJ) less sure.", "In the reference determinant of B2GP-PLYP-D3(BJ), V(NMe2)4 at the anion's structure is a mixture of spins (⟨S²⟩ is 0.92, against 0.75 for a pure doublet), which makes B2GP-PLYP-D3(BJ) less sure."]}, "run_times": ["ωB97X-D3(BJ) relaxations of a neutral species, with its vibrations, and its single points in four functionals and with spin–orbit coupling, and its ions at that structure, its Hartree–Fock orbitals and its dipole in small fields, in PySCF, 2 runs (28 to 37 atoms): 3,475 to 8,908 s each on 16 vCPUs (AMD EPYC).", "search over the ions' shapes, conformers and spins, with the learned potential OrbMol-v2, 3 runs (9 to 37 atoms): 78 to 713 s each on 4 vCPUs (AMD EPYC).", "ωB97X-D3(BJ) relaxations of a cation, with its vibrations, and its single points in four functionals and with spin–orbit coupling, in PySCF, 2 runs (28 to 37 atoms): 3,129 to 3,918 s each on 16 vCPUs (AMD EPYC).", "ωB97X-D3(BJ) relaxations of an anion, with its vibrations, and its single points in four functionals and with spin–orbit coupling, in PySCF, 2 runs (28 to 37 atoms): 3,571 to 7,412 s each on 16 vCPUs (AMD EPYC).", "ωB97X-D3(BJ) relaxations of a neutral species, with its vibrations, and its single points in four functionals and with spin–orbit coupling, and its ions at that structure, its Hartree–Fock orbitals and its dipole in small fields, in PySCF (9 atoms): 333 s on 4 vCPUs (AMD EPYC).", "ωB97X-D3(BJ) relaxations of a cation, with its vibrations, and its single points in four functionals and with spin–orbit coupling, in PySCF (9 atoms): 185 s on 4 vCPUs (Intel Xeon).", "ωB97X-D3(BJ) relaxations of an anion, with its vibrations, and its single points in four functionals and with spin–orbit coupling, in PySCF (9 atoms): 236 s on 4 vCPUs (AMD EPYC)."]}